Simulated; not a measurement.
{"formula": "V2O5", "space_group": "P2_1/c", "property": "phonon spectrum", "method": {"name": "harmonic phonons by finite displacements in r²SCAN+rVV10", "program": "Our DFT code for the forces and phonopy 4.13 for the interpolation, with our own scripts for the force constants and sums", "known_error": "In our tests of r²SCAN, 11 of 136 crystals with a measured structure had an imaginary mode, and in 7 crystals whose lowest mode was at 20i to 73i cm⁻¹, VASP's lay within 9 cm⁻¹ of it."}, "notes": ["The force constants are from frozen waves at 8 distinct wavevectors, on a superlattice that is at least 10 Å across. 4 further waves were calculated apart, and the interpolation doesn't use them.", "The LO–TO splitting is from Born charges and ε∞ found by perturbation theory in our DFT code with r²SCAN.", "The optical frequencies at Γ are without the shift of the longitudinal modes.", "A negative frequency is an imaginary one.", "Wavevectors q are in the reciprocal axes of the conventional cell.", "The remaining notes are on the crystal's structure and ground state.", "In our tests on thirteen oxides of pentavalent V, the gap in r²SCAN was from 13% narrower than the measured one to 30% wider, and more often wider."], "caution": "Some of these results are doubtful; see the notes after them.", "values": {"has_imaginary_modes": null, "highest_frequency_cm-1": 1094, "optical_frequencies_at_gamma_cm-1": [52, 68, 74, 79, 84, 114, 141, 188, 202, 205, 211, 232, 234, 254, 257, 266, 283, 308, 318, 323, 340, 345, 349, 398, 462, 485, 560, 583, 596, 654, 662, 677, 907, 933, 937, 1038, 1053, 1060, 1064], "highest_longitudinal_frequency_at_gamma_cm-1": 1094, "frequencies_at_zone_boundary_cm-1": {"q = (1/2, 0, 0)": [20, 32, 54, 65, 71, 73, 84, 104, 126, 143, 161, 184, 193, 203, 232, 239, 250, 251, 285, 306, 308, 316, 334, 334, 346, 368, 387, 460, 494, 559, 581, 582, 652, 662, 679, 948, 971, 986, 1045, 1052, 1064, 1079], "q = (0, 1/2, 0)": [24, 24, 40, 40, 64, 64, 101, 101, 159, 159, 183, 183, 185, 185, 253, 253, 272, 272, 285, 285, 292, 292, 303, 303, 341, 341, 442, 442, 545, 545, 573, 573, 670, 670, 928, 928, 945, 945, 1055, 1055, 1058, 1058], "q = (0, 1/2, 1/2)": [24, 24, 49, 49, 62, 62, 96, 96, 163, 163, 165, 165, 219, 219, 238, 238, 254, 254, 283, 283, 296, 296, 303, 303, 362, 362, 436, 436, 538, 538, 576, 576, 664, 664, 877, 877, 995, 995, 1053, 1053, 1060, 1060], "q = (1/2, 1/2, 1/2)": [32, 32, 56, 56, 86, 86, 88, 88, 186, 186, 193, 193, 209, 209, 216, 216, 265, 265, 285, 285, 288, 288, 317, 317, 332, 332, 429, 429, 550, 550, 584, 584, 664, 664, 894, 894, 940, 940, 1056, 1056, 1062, 1062], "q = (0, 0, 1/2)": [38, 38, 54, 54, 73, 73, 85, 85, 148, 148, 170, 170, 199, 199, 221, 221, 260, 260, 280, 280, 305, 305, 348, 348, 353, 353, 415, 415, 529, 529, 592, 592, 670, 670, 838, 838, 995, 995, 1052, 1052, 1075, 1075], "q = (1/2, 0, 1/2)": [41, 41, 53, 53, 70, 70, 98, 98, 136, 136, 159, 159, 190, 190, 242, 242, 276, 276, 295, 295, 306, 306, 335, 335, 339, 339, 420, 420, 538, 538, 584, 584, 670, 670, 805, 805, 979, 979, 1048, 1048, 1075, 1075], "q = (1/2, 1/2, 0)": [49, 49, 65, 65, 88, 88, 102, 102, 164, 164, 190, 190, 199, 199, 225, 225, 263, 263, 285, 285, 290, 290, 311, 311, 352, 352, 422, 422, 545, 545, 585, 585, 670, 670, 866, 866, 973, 973, 1053, 1053, 1063, 1063]}, "dispersion_cm-1": {"(ζ, 0, 0)": {"ζ = 0": [0, 0, 0, 52, 68, 75, 79, 84, 114, 141, 188, 202, 205, 211, 233, 234, 254, 257, 266, 283, 309, 318, 328, 340, 345, 350, 398, 462, 485, 560, 584, 596, 662, 677, 907, 932, 933, 974, 1053, 1058, 1060, 1064], "ζ = 1/4*": [-13, 29, 59, 60, 67, 72, 93, 98, 130, 152, 161, 162, 188, 197, 232, 242, 262, 267, 286, 294, 305, 308, 338, 340, 343, 354, 414, 419, 531, 536, 582, 592, 669, 671, 764, 939, 973, 983, 1048, 1050, 1062, 1077], "ζ = 1/2": [20, 32, 54, 65, 71, 73, 84, 104, 126, 143, 161, 184, 193, 203, 232, 239, 250, 251, 285, 306, 308, 316, 334, 334, 346, 368, 387, 460, 494, 559, 581, 582, 652, 662, 679, 948, 971, 986, 1045, 1052, 1064, 1079]}, "(0, ζ, 0)": {"ζ = 0": [0, 0, 0, 52, 68, 74, 79, 85, 114, 141, 188, 203, 205, 211, 232, 234, 257, 257, 266, 283, 308, 319, 323, 340, 345, 349, 398, 462, 488, 560, 583, 596, 654, 677, 907, 933, 937, 949, 1038, 1053, 1064, 1071], "ζ = 1/4*": [-27, -27, 33, 53, 56, 83, 85, 101, 137, 148, 181, 182, 196, 215, 235, 251, 258, 259, 267, 284, 305, 313, 320, 329, 338, 343, 415, 457, 504, 563, 577, 587, 657, 682, 913, 936, 942, 944, 1043, 1055, 1062, 1066], "ζ = 1/2": [24, 24, 40, 40, 64, 64, 101, 101, 159, 159, 183, 183, 185, 185, 253, 253, 272, 272, 285, 285, 292, 292, 303, 303, 341, 341, 442, 442, 545, 545, 573, 573, 670, 670, 928, 928, 945, 945, 1055, 1055, 1058, 1058]}, "(0, 0, ζ)": {"ζ = 0": [0, 0, 0, 52, 68, 75, 79, 84, 114, 141, 188, 202, 205, 211, 232, 234, 254, 257, 266, 283, 311, 318, 325, 340, 345, 351, 398, 462, 485, 560, 587, 596, 662, 677, 805, 907, 933, 1010, 1053, 1060, 1064, 1084], "ζ = 1/4*": [21, 22, 51, 59, 64, 69, 84, 87, 122, 149, 180, 189, 198, 204, 230, 234, 254, 259, 264, 284, 310, 313, 339, 345, 348, 351, 399, 442, 505, 550, 589, 595, 664, 675, 814, 873, 965, 1007, 1053, 1055, 1069, 1081], "ζ = 1/2": [38, 38, 54, 54, 73, 73, 85, 85, 148, 148, 170, 170, 199, 199, 221, 221, 260, 260, 280, 280, 305, 305, 348, 348, 353, 353, 415, 415, 529, 529, 592, 592, 670, 670, 838, 838, 995, 995, 1052, 1052, 1075, 1075]}}, "density_of_states": {"bin_width_cm-1": 100, "percent_of_modes": [16, 13, 18, 13, 5, 9, 5, 1, 2, 6, 10], "percent_imaginary": 1.3}, "mean_frequency_cm-1": null, "zero_point_energy_meV_per_atom": null, "vibrational_entropy_J_per_K_mol_atoms": null, "isochoric_heat_capacity_J_per_K_mol_atoms": null}, "measured": ["Measured on V2O5 (layered V2O5 (PDF 41-1426), Pmmn): highest zone-centre phonon 996 cm⁻¹ (powder, operando Raman spectroscopy).", "Measured on V2O5 (Pmmn): highest zone-centre phonon 992 cm⁻¹ (Raman spectroscopy)."], "structure": {"cell": {"a": 5.078, "b": 5.363, "c": 7.907, "beta": 114.57}, "sites": [["V", "4e", 0.2901, 0.0352, 0.219], ["O", "2a", 0, 0, 0], ["O", "4e", 0.1864, 0.5587, 0.8712], ["O", "4e", 0.4305, 0.1573, 0.7801]], "relaxed_in": "r²SCAN+rVV10", "starting_structure": "a calculated one from the Alexandria database"}, "ground_state": {"method": "r²SCAN+rVV10", "program": "our DFT code", "energy_above_hull_meV_per_atom": 63, "magnetic_order": "none"}, "notes_on_the_results": {"notes": ["It isn't settled whether any mode is imaginary. Although no mode is imaginary at the wavevectors that were calculated, the interpolation makes 1.3% of the modes between them imaginary, down to 47i cm⁻¹. Calculated directly at q = (1/4, 1/4, −1/4), where it gave 47i, the lowest mode is 20 cm⁻¹. At its other dips, calculated directly, the lowest mode is 19 cm⁻¹ at q = (0, 1/4, 1/4), 30 cm⁻¹ at q = (1/5, 2/5, −3/5), 14 cm⁻¹ at q = (1/4, 0, 1/8) and 20 cm⁻¹ at q = (1/6, 0, −1/6).", "The zone's boundary is listed only where a wave doubles the cell. The softest mode there has 52% of its kinetic energy on O and 48% on V, and moves the atoms mostly along b. O moves furthest.", "The sums over the modes don't count as values, since they need every mode to be real, which is in doubt. With every imaginary mode, which is 1.3% of all, taken as a real one of the same size, the sums over the zone give a mean frequency of 414 cm⁻¹, a zero-point energy of 77.0 meV per atom, and at 298 K an entropy of 22.3 and a heat capacity of 17.8 J/(K·mol of atoms). The lowest gap in the spectrum runs from 368 to 387 cm⁻¹.", "The dispersion's lines are in the reciprocal axes of the conventional cell, and run from Γ up to the wave that doubles the primitive cell. A point with * is interpolated, which is least sure for the lowest branches, and can make a real mode imaginary. At ζ = 0 the longitudinal modes have their shift for that direction. Here the interpolation may well make the lowest modes too soft.", "The remaining notes are on the crystal's structure and ground state.", "The crystal lies 63 meV per atom above another structure of this formula, one from our own calculations in space group P4/n.", "Another structure of this formula, a measured one (COD 2020756) in space group Pmmn, lies 49 meV per atom below the crystal."]}, "run_times": {"this_property": ["Our DFT code, r²SCAN+rVV10 single point, 195 runs: from 7 s (14 atoms, 144 k-points) to 2.3 min (112 atoms, 18 k-points) on 16 vCPUs, summing to 2.4 h.", "Our DFT code, r²SCAN DFPT permittivity and Born charges with their ground state (14 atoms, 80 k-points, further k-points of its own for the field's response): 13 s on 16 vCPUs (AMD EPYC).", "phonopy, phonon spectrum and thermal properties from given force constants (14 atoms): 5 s on 4 vCPUs (AMD EPYC).", "phonopy, phonon density of states from given force constants (14 atoms): 3 s on 4 vCPUs (AMD EPYC).", "phonopy, phonon dispersion from given force constants (14 atoms): 2 s on 4 vCPUs (AMD EPYC).", "Together these used 38 vCPU-hours."]}}